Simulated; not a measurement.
{"formula": "VSe2", "space_group": "P-3m1", "property": "the optical frequencies, with the atoms that move in each", "method": {"name": "lattice dynamics at Γ, starting from the crystal as relaxed in BLYP", "program": "our DFT code", "run_in": "BLYP", "as_run": ["Our DFT code calculated the vibrations at Γ by perturbation theory in BLYP, for the relaxed crystal, in its magnetic order."], "in_general": "The harmonic frequencies at the zone centre of the primitive cell are calculated in the ground state's own method and magnetic order, for a metal or an insulator. They leave out the longitudinal shift, anharmonicity and the rest of the zone, so they can't show that a crystal is stable. Against 15 or more crystals' measurements, r²SCAN's and HSE06's highest frequency was typically 2 or 3% off, more if soft. Our DFT code gives the force constants, or VASP the forces on displaced atoms, from which our own scripts take them. The scripts impose the crystal's symmetry and the acoustic sum rule, and find the modes.", "caveats": ["The ground state's runs didn't search the filling of the open d or f shell, so a state of lower energy, perhaps with a gap, may have been missed."]}, "notes": ["Our DFT code calculated the vibrations at Γ by perturbation theory in BLYP, for the relaxed crystal, in its magnetic order."], "caution": "Some of these results are doubtful; see the notes after them.", "structure": {"cell": {"a": 3.509, "c": 12.254}, "sites": [["V", "1a", 0, 0, 0], ["Se", "2d", "1/3", "2/3", 0.1255]], "relaxed_in": "BLYP", "starting_structure": "a calculated one from the Materials Project"}, "values": {"lowest_optical_vibration_at_Γ_in_cm⁻¹": 96, "highest_vibration_at_Γ_without_the_longitudinal_shift_in_cm⁻¹": 281}, "notes_on_the_results": {"notes": ["Optical vibrations at Γ in cm⁻¹, each with the element that has the largest share of its kinetic energy: 96 (×2, 76% V), 128 (×2, 100% Se), 188 (100% Se), 281 (76% V).", "Each element's frequency in cm⁻¹, if one of its atoms moved in every primitive cell, all in step, with the other atoms held, as a root mean square over sites and directions: V 157 and Se 124. That leaves out the forces between an atom and its own copies, the nearest 3.5 Å away, so an atom that moved alone could be far faster. The root mean square of all the frequencies at Γ, with the three acoustic ones as zero, is 136 cm⁻¹."], "on_the_method": {"caveats": ["Its layers, chains or molecules are all but unbound in this functional, so its volume probably depends on where the relaxation stopped."]}}, "run_times": {"this_calculation": ["Our DFT code, BLYP DFPT Γ-point phonons with their ground state (3 atoms, 1,800 k-points, spin-polarised): 71 s on 16 vCPUs (AMD EPYC)."]}}